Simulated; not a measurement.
{"formula": "Sr2AgBi", "space_group": "Fm-3m", "property": "relaxed structure and formation energy", "method": {"name": "r²SCAN+rVV10", "program": "our DFT code"}, "notes": ["A learned potential took the relaxation's first steps, and DFT finished it. No distortion of lower symmetry was looked for, except any that an order of spins or orbitals brings, so the crystal may be unstable against one.", "The values with spin–orbit coupling rest on a further run, with no atom moved. All the others leave it out. In our tests on six compounds, our DFT code and VASP differed by 0.01 eV per atom on average in the coupling's effect on the formation energy. The states at the Fermi level that it has with the coupling are averaged over about 0.1 eV.", "The hull is built from a list of measured and predicted phases of these elements, in the same method. Most of those were relaxed by a learned potential and then loosely by DFT, which in a few left the potential's cell as it was.", "In our tests the cohesive energies of 22 transition metals missed by 0.4 eV per atom on average, and a compound carries its elements' errors in proportion.", "Without spin–orbit coupling, which lowers free atoms of Tl, Pb, Bi and Po, the cohesive energy is too high.", "The formation energy is relative to fcc Sr (ferromagnetic in r²SCAN+rVV10, unlike the real metal; the moments lower that metal by about 8 meV per Sr atom), fcc Ag and rhombohedral Bi.", "Our list of phases has no other structure of this formula, so none was compared."], "caution": "Some of these results are doubtful; see the notes after them.", "values": {"formation_energy_eV_per_atom": -0.723, "energy_above_hull_meV_per_atom": 78, "cohesive_energy_eV_per_atom": 3.12, "band_gap_eV": 0.09, "gap_is_direct": false, "least_direct_gap_eV": 0.2, "density_g_per_cm3": 6.44, "volume_Å3_per_atom": 31.74, "magnetic_order": "none", "formation_energy_with_spin_orbit_eV_per_atom": -0.713, "band_gap_with_spin_orbit_eV": 0.0, "states_at_fermi_level_with_spin_orbit_per_eV_per_atom": 0.02, "dimensions_of_bonding": 3, "is_polar": false, "nearest_neighbours_Å": {"Sr–Ag": 3.45, "Sr–Bi": 3.45}, "neighbours": {"Sr": "4 Ag at 3.45 Å, 4 Bi at 3.45 Å and 6 Sr at 3.99 Å", "Ag": "8 Sr at 3.45 Å [cube]", "Bi": "8 Sr at 3.45 Å [cube]"}, "shortest_distances_of_other_pairs_Å": {"Ag–Bi": 3.99}, "lowest_mixture_of_other_formulas": [{"formula": "Sr5Bi3", "space_group": "P6_3/mcm", "share_of_atoms": 0.667, "formation_energy_eV_per_atom": -1.096, "structure_is_from": "the Materials Project"}, {"formula": "SrAg5", "space_group": "P6/mmm", "share_of_atoms": 0.167, "formation_energy_eV_per_atom": -0.161, "structure_is_from": "the Materials Project"}, {"formula": "SrAg2", "space_group": "Imma", "share_of_atoms": 0.167, "formation_energy_eV_per_atom": -0.263, "structure_is_from": "the Materials Project"}], "energy_above_that_mixture_meV_per_atom": 78}, "structure": {"cell": {"a": 7.978}, "sites": [["Sr", "8c", 0.25, 0.25, 0.25], ["Ag", "4a", 0, 0, 0], ["Bi", "4b", 0.5, 0.5, 0.5]], "relaxed_in": "r²SCAN+rVV10", "before_relaxation": {"source": "a calculated one from the Alexandria database", "space_group": "Fm-3m", "cell": {"a": 8.084}, "sites": [["Sr", "8c", 0.25, 0.25, 0.25], ["Ag", "4a", 0, 0, 0], ["Bi", "4b", 0.5, 0.5, 0.5]]}}, "notes_on_the_results": {"notes": ["With a gap as narrow as this crystal's, r²SCAN+rVV10 can put the wrong valley lowest, as it does in Ge.", "The relaxed crystal is itself among the listed phases, one built by analogy with a form of Sr₂AuBi.", "No moments survive from a start with parallel spins.", "The band gap is indirect, from L to a point near k = (0.41, 0.01, 0). The least direct gap lies at L. Here k is in the reciprocal axes of the conventional cell.", "With spin–orbit coupling any gap is at most 0.04 eV.", "In r²SCAN+rVV10, a gap as narrow as this crystal's is often half the real one, or less."], "on_the_method": {"known_error": "On compounds with a large volume per atom in our tests, it missed measured formation enthalpies by 0.06 eV per atom and volumes by 1.7% on average. Its competing phases and elements may have used any of our builds. Put on one zero, their energies agreed within 0.13 meV per atom in nine of ten, but about one magnetic run in fifty ended in another state."}}, "run_times": {"relaxation_and_ground_state": ["The learned potential PET-MAD, first guess at the structure, which DFT may not use (4 atoms): 12 s on 4 vCPUs (AMD EPYC).", "Our DFT code, r²SCAN+rVV10 single point, 6 runs (4 atoms): from 5 s (5×5×5 k-mesh, light settings) to 7 s (8×8×8 k-mesh) on 4 vCPUs (AMD EPYC), summing to 35 s.", "Our DFT code, r²SCAN+rVV10 relaxation (4 atoms, 5×5×5 k-mesh, 4 steps): 9 s on 4 vCPUs (AMD EPYC).", "Our DFT code, r²SCAN+rVV10 single point with band energies, 4 runs (4 atoms, 6×6×6 k-mesh): from 6 s (bands at 30 k-points) to 8 s (bands at 26 k-points) on 4 vCPUs (AMD EPYC), summing to 29 s.", "Our DFT code, r²SCAN+rVV10+SOC single point with band energies (4 atoms, 5×5×5 k-mesh, bands at 9 k-points): 8 s on 4 vCPUs (AMD EPYC).", "Our DFT code, r²SCAN+rVV10+SOC single point with density of states (4 atoms, 10×10×10 k-mesh): 21 s on 16 vCPUs (AMD EPYC).", "Together these used 12 vCPU-minutes."]}}